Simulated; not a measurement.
{"formula": "Fe3Co5", "space_group": "Im-3m", "property": "plasma frequency and Fermi velocity", "method": {"name": "r²SCAN", "program": "The DFT code and BoltzTraP2 26.3.1", "known_error": "In our tests on 28 metals, its plasma frequencies missed the measured ones by 13% in the median and were mostly too high, most of all in the magnets Fe and FeSn, at 1.7 and 2.6 times the measured."}, "notes": ["BoltzTraP2 interpolated the bands from 220 irreducible k-points. The sums over the Fermi surface are at 300 K, without spin–orbit coupling. The plasma frequency is Drude's, unscreened. All electrons are taken to have one mean free path λ, which isn't calculated. Correlations that make electrons heavier are left out.", "These are the figures of the magnetic order that is given, and can change much with that order.", "The remaining notes are on the crystal's structure and ground state.", "r²SCAN puts the magnetic metals Cr, Fe and Co too low in energy beside many of their compounds, so one that has been made can seem unstable, most of all where that element is among its competing phases.", "r²SCAN can give a metal moments that are too large, or that the real one lacks, and can choose the wrong order."], "structure": {"cell": {"a": 5.654}, "sites": [["Fe", "6b", 0, 0.5, 0.5], ["Co", "2a", 0, 0, 0], ["Co", "8c", 0.25, 0.25, 0.25]], "relaxed_in": "r²SCAN", "starting_structure": "a calculated one from the Alexandria database"}, "values": {"plasma_frequency_eV": 7.54, "rms_fermi_velocity_1e5_m_per_s": 6.58, "resistivity_times_mean_free_path_1e-16_ohm_m2": 7.09, "spin_polarisation_of_current_percent": 61}, "ground_state": {"method": "r²SCAN", "program": "dft", "energy_above_hull_meV_per_atom": 12, "magnetic_order": "ferromagnetic"}, "notes_on_the_results": {"notes": ["The mean plasma frequency is 6.76 eV for the majority spin and 3.32 eV for the minority spin, which add in squares. In these sums the two spins have 0.13 and 0.43 states per eV and atom, with root-mean-square velocities of 12.2 and 3.31 × 10⁵ m/s. With one relaxation time, the current's spin polarisation is 61%, in favour of the majority spin."]}, "run_times": {"this_property": ["r²SCAN single point with band energies (8 atoms, 10×10×10 k-mesh, bands at 47 k-points, spin-polarised): 21 s on 4 vCPUs (AMD EPYC).", "r²SCAN single point with band energies, 4 runs (8 atoms, 10×10×10 k-mesh, spin-polarised): from 10 s (bands at 104 k-points) to 17 s (bands at 320 k-points) on 16 vCPUs (AMD EPYC), summing to 54 s.", "BoltzTraP2, band interpolation and Boltzmann transport, 3 runs (8 atoms, 15 bands): from 26 s (47 irreducible k-points) to 26 s (220 irreducible k-points) on 4 vCPUs (AMD EPYC), summing to 78 s.", "Together these used 21 vCPU-minutes."]}}